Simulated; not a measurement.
{"material": "amorphous SiO₂/largely crystalline HfO₂ with an oxide layer of 50% P and 50% U", "family": "dipole layers between amorphous silica and largely crystalline hafnia", "design": {"dopant": "U", "codopant": "P", "share": 50}, "added_cations_1e14_per_cm2": {"P": 3.63, "U": 3.63}, "method": "Learned potentials made this structure. NEP89 quenched the two films, and PET-MAD relaxed them, and then, with every mass set to 25 u, melted the middle of the stack at 5000 K, held it at 3200 K for 4.5 ps, cooled it to 1400 K in 9 ps and then to 100 K, and relaxed it. r²SCAN at 500 eV (PAW, Γ point, dipole correction) then relaxed it for up to 12 steps, towards 0.12 eV/Å. Atoms tagged 0 stayed where the potentials put them, and those tagged 2 moved as one body. The undoped stacks' and crystalline oxides' values were calculated beforehand in the DFT code, with the same PAW files. A threshold shift is the vacuum step of a blank, which is the same stack with a layer of HfO₂, less this stack's. In trials with P alone, no chain of bonds joined the silica to the hafnia in 3 of 16 cells. The shift of such a cell is that of two separate faces with the oxide between them, and not of a bonded gate stack.", "check_against_measurements": "This method missed its check: for six elements, differences between mean shifts were 0.32 V off, where 0.25 was allowed and predicting no change gives 0.44. That supports a large change's direction, and not its size. The other quantities are unchecked. No measured shift was compared for P. No measured shift was compared for U.", "limits": "There is no silicon channel, gate metal or fixed charge, and the layer was put at the interface by hand. The potentials have no explicit long-range electrostatics. PET-MAD's energies favour large dipoles more than r²SCAN's do, so it probably exaggerates differences between layers. The slab's free faces can set its gap. The melt's height is fixed by an assumed volume for each oxide, which the added thickness mostly repeats.", "note": "This is one small glass. Its step scatters from glass to glass by 0.6 to 1.2 V, depending on the layer, so only the mean of many is a prediction. A state's shares are as the DFT code divides it among the atoms, and another division would give other shares.", "zero_of_the_shifts": "The blank only adds HfO₂ to HfO₂, which should shift nothing, yet its vacuum step lies 0.26 ± 0.05 V from that of the stack with no layer, for an unknown cause. So the zero of these shifts is unsure by about that much, and those from the blank were mostly more negative than the measured ones.", "threshold_shift_of_all_cells_V": {"mean": -0.467, "standard_error": 0.073, "cells": 119, "mean_from_the_stack_with_no_layer": -0.19}, "r2SCAN": {"vacuum_step_hafnia_less_silica_eV": -0.778, "slab_gap_eV": 0.535, "highest_filled_state_shares": {"O": 0.96, "Si": 0.0, "Hf": 0.04, "P": 0.0, "U": 0.0}, "lowest_empty_state_shares": {"O": 0.11, "Si": 0.0, "Hf": 0.0, "P": 0.0, "U": 0.89}, "threshold_shift_V": -0.649, "largest_force_left_eV_per_angstrom": 0.067, "dopants": {"P": {"effective_coordination_number": 3.97, "oxygen_bond_angstrom": 1.537, "share_of_its_oxygens_on_Si": 0.06, "share_of_its_oxygens_on_Hf": 0.75}, "U": {"effective_coordination_number": 4.13, "oxygen_bond_angstrom": 1.983, "share_of_its_oxygens_on_Si": 0.35, "share_of_its_oxygens_on_Hf": 0.35}}, "Si_O_Si_bridges": 42, "oxygens_on_one_Si": 12, "O_O_bonds": 0}, "structure_from_the_learned_potentials": {"cell_angstrom": [10.5, 10.5, 31.0], "elements": "O Si Si Si O O O Si O O O Si Si O Si O Si Si Si O Si O O Si O O O Si Si O O O O O Si O O Si O O Si O O O O Si O O Si O O O O Si O Si O O O Si Si O O Si O O O O O O O O O O O O O O O Hf O O O Hf O O O Hf O O Hf O Hf O O O O Hf O O O Hf O O Hf O O Hf Hf Hf O O O Hf O Hf O O O O O Hf Hf Hf Hf O O O Hf Hf O O Hf O O O Hf Hf Hf O Hf O O O O O O O O P U P O O O U U O O O O O O P O O P U O O O O O O", "tags": "001111000001101110010001101001100011101001111100110101001111100011011110122121111112121212212111211222211221211221212212121221111222122211212221111111111111111111111111111111", "positions_angstrom": [[3.377, 3.662, 6.173], [4.443, 4.417, 7.157], [7.21, 6.583, 9.315], [5.326, 9.554, 14.541], [6.262, 5.801, 12.706], [9.529, 8.707, 12.182], [4.053, 10.207, 8.622], [3.452, 9.07, 7.619], [10.32, 10.194, 5.987], [0.429, 7.787, 7.27], [9.6, 4.135, 7.484], [3.633, 9.055, 11.963], [5.072, 10.33, 9.88], [0.727, 4.237, 5.529], [8.473, 2.918, 13.338], [4.781, 1.103, 10.832], [9.619, 7.668, 10.951], [1.226, 7.245, 8.618], [0.24, 4.218, 8.603], [3.891, 5.931, 13.577], [5.361, 7.169, 7.101], [0.87, 9.965, 8.442], [9.397, 2.346, 5.496], [5.385, 5.422, 14.019], [0.404, 1.425, 10.4], [4.699, 8.564, 6.715], [8.378, 1.951, 10.403], [9.644, 3.925, 5.898], [10.428, 0.563, 9.117], [2.745, 10.428, 11.757], [9.138, 10.182, 9.588], [4.219, 6.012, 7.034], [7.773, 5.666, 8.129], [6.551, 6.678, 6.109], [3.398, 1.463, 11.625], [5.178, 3.727, 11.157], [10.169, 3.892, 10.049], [0.819, 9.331, 6.941], [10.243, 9.968, 17.378], [2.749, 7.837, 8.457], [1.814, 3.294, 6.376], [8.291, 7.569, 9.992], [5.289, 0.68, 14.402], [4.351, 8.976, 13.407], [7.487, 3.543, 12.231], [2.978, 6.12, 12.247], [6.019, 4.172, 6.764], [0.948, 5.666, 8.714], [7.851, 0.387, 10.29], [6.574, 0.081, 9.33], [9.992, 1.498, 7.863], [8.673, 4.08, 14.487], [1.41, 1.772, 5.966], [3.837, 3.925, 10.281], [2.364, 9.515, 6.491], [7.235, 5.285, 6.619], [2.745, 7.691, 11.923], [2.834, 2.691, 10.662], [0.454, 7.755, 10.006], [9.818, 2.561, 10.871], [6.446, 4.598, 11.63], [4.112, 3.984, 8.682], [5.928, 7.349, 8.629], [10.37, 1.303, 6.282], [6.861, 5.421, 10.34], [9.632, 6.221, 11.836], [1.483, 3.366, 7.974], [7.488, 10.357, 11.741], [4.778, 9.013, 10.805], [1.545, 5.446, 12.708], [3.294, 5.368, 10.849], [8.346, 4.826, 5.503], [10.272, 5.956, 19.898], [3.281, 5.336, 23.687], [10.279, 0.085, 23.684], [10.005, 9.966, 14.754], [6.779, 7.864, 23.496], [9.147, 3.361, 19.75], [6.852, 9.088, 14.39], [6.736, 8.16, 21.374], [8.401, 6.772, 21.772], [5.49, 3.814, 14.087], [6.538, 5.279, 19.984], [10.28, 3.862, 25.072], [1.334, 9.291, 21.185], [8.528, 2.568, 25.444], [8.802, 9.251, 21.534], [1.53, 1.199, 23.966], [1.648, 3.795, 20.53], [5.029, 7.821, 25.452], [3.281, 3.861, 25.069], [8.972, 1.808, 16.508], [5.032, 1.198, 23.966], [4.774, 1.284, 21.875], [1.559, 6.61, 21.771], [6.809, 10.336, 21.096], [3.278, 2.61, 23.483], [3.283, 2.599, 21.369], [9.909, 2.985, 12.453], [1.534, 5.009, 25.503], [3.28, 0.083, 23.68], [8.53, 6.454, 23.983], [1.529, 2.568, 25.437], [7.333, 10.178, 17.191], [1.814, 5.647, 19.653], [8.53, 10.265, 25.5], [10.281, 5.338, 23.691], [8.364, 8.773, 18.079], [10.279, 9.118, 25.079], [0.149, 2.306, 20.728], [8.89, 1.261, 21.64], [5.03, 2.567, 25.438], [10.272, 2.614, 23.485], [7.87, 5.421, 16.064], [5.03, 5.008, 25.502], [2.923, 8.176, 21.375], [10.271, 7.865, 23.497], [8.527, 7.822, 25.458], [2.284, 7.699, 19.487], [6.779, 2.612, 23.484], [7.443, 4.17, 17.596], [8.529, 1.201, 23.969], [8.485, 5.063, 19.112], [5.032, 6.45, 23.98], [6.781, 3.86, 25.071], [3.428, 2.095, 13.093], [7.162, 8.163, 19.5], [6.234, 1.693, 19.132], [8.407, 9.906, 13.433], [3.28, 9.117, 25.075], [6.782, 5.337, 23.688], [1.531, 10.264, 25.497], [10.174, 7.586, 21.263], [5.029, 10.263, 25.498], [1.527, 7.822, 25.45], [8.532, 5.01, 25.504], [1.122, 9.559, 19.065], [4.977, 0.378, 20.088], [6.78, 9.116, 25.078], [4.723, 8.994, 21.026], [1.53, 6.451, 23.98], [6.781, 0.083, 23.684], [3.278, 7.861, 23.495], [1.601, 1.547, 21.909], [8.281, 1.42, 13.809], [5.245, 6.538, 21.703], [8.579, 0.201, 19.39], [8.201, 6.834, 17.459], [4.815, 4.047, 21.412], [3.698, 9.936, 17.034], [0.464, 0.702, 16.002], [8.316, 0.068, 20.876], [3.423, 3.679, 15.804], [10.027, 8.441, 19.366], [0.868, 2.829, 16.977], [4.32, 2.323, 15.032], [7.483, 1.772, 17.667], [6.115, 5.994, 15.342], [9.783, 4.809, 17.26], [0.848, 4.84, 15.37], [3.957, 5.646, 19.769], [5.968, 2.232, 16.444], [1.279, 1.546, 14.658], [5.166, 5.316, 20.663], [4.532, 9.152, 15.964], [3.385, 0.833, 16.505], [0.685, 4.325, 16.843], [10.316, 5.617, 13.641], [3.428, 1.506, 19.745], [0.663, 0.959, 19.447], [2.264, 9.378, 17.259], [1.685, 5.082, 17.753], [9.144, 6.589, 14.792], [4.457, 9.841, 18.338]]}, "structure_after_r2SCAN": {"cell_angstrom": [10.5, 10.5, 31.0], "elements": "O Si Si Si O O O Si O O O Si Si O Si O Si Si Si O Si O O Si O O O Si Si O O O O O Si O O Si O O Si O O O O Si O O Si O O O O Si O Si O O O Si Si O O Si O O O O O O O O O O O O O O O Hf O O O Hf O O O Hf O O Hf O Hf O O O O Hf O O O Hf O O Hf O O Hf Hf Hf O O O Hf O Hf O O O O O Hf Hf Hf Hf O O O Hf Hf O O Hf O O O Hf Hf Hf O Hf O O O O O O O O P U P O O O U U O O O O O O P O O P U O O O O O O", "tags": "001111000001101110010001101001100011101001111100110101001111100011011110122121111112121212212111211222211221211221212212121221111222122211212221111111111111111111111111111111", "positions_angstrom": [[3.377, 3.662, 6.173], [4.443, 4.417, 7.157], [7.181, 6.545, 9.32], [5.197, 9.553, 14.52], [6.344, 5.732, 12.724], [9.462, 8.658, 12.164], [4.053, 10.207, 8.622], [3.452, 9.07, 7.619], [10.32, 10.194, 5.987], [0.429, 7.787, 7.27], [9.6, 4.135, 7.484], [3.58, 9.106, 11.886], [5.068, 10.372, 9.867], [0.727, 4.237, 5.529], [8.3, 2.813, 13.298], [4.75, 1.158, 10.801], [9.594, 7.615, 10.953], [1.226, 7.245, 8.618], [0.24, 4.218, 8.603], [3.926, 6.011, 13.424], [5.361, 7.169, 7.101], [0.87, 9.965, 8.442], [9.397, 2.346, 5.496], [5.354, 5.458, 13.986], [0.37, 1.419, 10.422], [4.699, 8.564, 6.715], [8.346, 1.951, 10.349], [9.644, 3.925, 5.898], [10.428, 0.563, 9.117], [2.681, 10.454, 11.626], [9.131, 10.179, 9.568], [4.219, 6.012, 7.034], [7.773, 5.666, 8.129], [6.551, 6.678, 6.109], [3.339, 1.483, 11.569], [5.01, 3.819, 11.216], [10.164, 3.889, 10.05], [0.819, 9.331, 6.941], [10.049, 9.936, 17.347], [2.749, 7.837, 8.457], [1.814, 3.294, 6.376], [8.258, 7.517, 10.017], [5.257, 0.676, 14.44], [4.202, 9.058, 13.366], [7.284, 3.367, 12.192], [2.913, 6.2, 12.179], [6.019, 4.172, 6.764], [0.948, 5.666, 8.714], [7.833, 0.38, 10.24], [6.554, 0.12, 9.282], [9.992, 1.498, 7.863], [8.485, 3.996, 14.432], [1.41, 1.772, 5.966], [3.725, 3.962, 10.256], [2.364, 9.515, 6.491], [7.235, 5.285, 6.619], [2.71, 7.747, 11.787], [2.754, 2.702, 10.617], [0.42, 7.728, 10.004], [9.767, 2.555, 10.835], [6.374, 4.554, 11.613], [4.112, 3.984, 8.682], [5.928, 7.349, 8.629], [10.37, 1.303, 6.282], [6.82, 5.349, 10.315], [9.596, 6.156, 11.845], [1.483, 3.366, 7.974], [7.439, 10.345, 11.682], [4.799, 9.066, 10.808], [1.504, 5.65, 12.835], [3.091, 5.376, 10.795], [8.346, 4.826, 5.503], [10.0, 5.899, 19.842], [2.997, 5.278, 23.634], [9.996, 0.027, 23.631], [9.837, 9.879, 14.731], [6.496, 7.806, 23.444], [8.832, 3.28, 19.633], [6.703, 9.017, 14.336], [6.455, 8.114, 21.319], [8.126, 6.704, 21.697], [5.378, 3.854, 14.173], [6.252, 5.223, 19.946], [9.997, 3.804, 25.02], [1.13, 9.263, 21.142], [8.245, 2.51, 25.392], [8.539, 9.197, 21.518], [1.246, 1.141, 23.914], [1.362, 3.743, 20.474], [4.746, 7.763, 25.4], [2.997, 3.803, 25.017], [8.746, 1.822, 16.48], [4.748, 1.14, 23.914], [4.491, 1.235, 21.817], [1.285, 6.556, 21.712], [6.547, 10.278, 21.047], [2.995, 2.552, 23.431], [3.003, 2.559, 21.329], [9.76, 3.018, 12.424], [1.25, 4.951, 25.451], [2.996, 0.025, 23.628], [8.246, 6.396, 23.931], [1.246, 2.51, 25.385], [7.14, 10.233, 17.185], [1.548, 5.598, 19.618], [8.247, 10.207, 25.448], [9.997, 5.28, 23.639], [8.152, 8.773, 18.062], [9.996, 9.06, 25.027], [-0.115, 2.25, 20.684], [8.611, 1.214, 21.599], [4.746, 2.509, 25.386], [9.989, 2.556, 23.433], [7.749, 5.444, 16.047], [4.747, 4.95, 25.45], [2.68, 8.12, 21.34], [9.988, 7.807, 23.445], [8.244, 7.764, 25.406], [2.018, 7.637, 19.45], [6.495, 2.554, 23.432], [7.222, 4.198, 17.536], [8.246, 1.143, 23.917], [8.211, 5.033, 19.125], [4.749, 6.392, 23.928], [6.498, 3.802, 25.019], [3.343, 2.053, 13.064], [6.948, 8.101, 19.455], [6.073, 1.713, 19.188], [8.282, 9.799, 13.38], [2.997, 9.059, 25.023], [6.498, 5.279, 23.636], [1.248, 10.206, 25.445], [9.897, 7.524, 21.23], [4.745, 10.205, 25.446], [1.244, 7.764, 25.398], [8.248, 4.952, 25.452], [0.905, 9.5, 19.041], [4.725, 0.381, 20.024], [6.497, 9.058, 25.026], [4.45, 8.964, 20.902], [1.247, 6.393, 23.928], [6.497, 0.025, 23.631], [2.994, 7.803, 23.443], [1.322, 1.506, 21.85], [8.21, 1.318, 13.771], [4.951, 6.506, 21.639], [8.342, 0.129, 19.375], [8.069, 6.847, 17.396], [4.537, 4.01, 21.399], [3.452, 9.92, 16.912], [0.186, 0.702, 15.965], [8.053, 0.005, 20.858], [3.192, 3.616, 15.713], [9.793, 8.408, 19.346], [0.678, 2.743, 17.021], [4.206, 2.307, 15.024], [7.306, 1.787, 17.725], [6.031, 6.094, 15.298], [9.586, 4.734, 17.183], [0.682, 4.632, 15.308], [3.678, 5.575, 19.726], [5.709, 2.194, 16.554], [0.721, 1.668, 14.567], [4.882, 5.262, 20.627], [4.343, 9.12, 15.895], [3.018, 0.737, 16.231], [0.489, 4.231, 16.827], [10.193, 5.286, 13.563], [3.174, 1.501, 19.678], [0.403, 0.903, 19.417], [2.084, 9.286, 17.238], [1.476, 5.031, 17.694], [9.152, 6.443, 14.685], [4.271, 10.018, 18.176]]}, "run_times": ["melt and quench of 2 cells with the learned potential PET-MAD, 64 runs (174 atoms): 2,369 to 5,615 s each on 4 vCPUs (AMD EPYC, Intel Xeon).", "r²SCAN relaxation, 128 runs (174 atoms): 483 to 8,116 s each on 16 vCPUs (AMD EPYC, Intel Xeon).", "HSE06 single point, 4 runs (174 atoms): 619 to 844 s each on 16 vCPUs (AMD EPYC)."]}